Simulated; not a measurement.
{"series": "The hops that limit the travel of guests with a vacancy of N in wurtzite AlN, at the charge +2", "what_changes": "the guest", "about": "These values are gathered from the members' own records, and the series may have further members that aren't given here. A pair of members is compared in the methods that have both. The methods disagree on it if two put it in opposite orders, each by more than any stated margin, and it's otherwise too close to tell if one is within that margin. Signs are counted likewise. A percentage is null where the mean size is within the margin. Agreement between methods doesn't show that they're right.", "quantities": [{"quantity": "the migration volume, in Å³", "methods_and_checks": ["Plane-wave PAW DFT, from supercells' stresses, with each method on its own lattice. This kind missed its check against measurements. The main methods missed five measured migration volumes, all small, by 93% of their mean size on average. Only one was in a host with a gap, germanium, where r²SCAN has the right sign but over twice the size. No saddle's anisotropy was checked. A migration volume can depend on the supercell's size, mostly in oxides and Ge. In r²SCAN a larger supercell changed 13 of 77 migration volumes by over 10% and 0.5 Å³, with a median of 19% among those. Ten of them were among the 32 in oxides, and two among the five in Ge."], "members": [{"member": "C on a site of N paired with a vacancy of N", "note": "The atom that moves most is N.", "r²SCAN": 1.8, "HSE06": 1.5, "PBEsol": 1.5}, {"member": "O on a site of N paired with a vacancy of N", "note": "The atom that moves most is N. The guest and the vacancy have formal charges of one sign, so the pair may not stay together. In the search this pair lay above its separated parts at every Fermi level, so it isn't bound, and would last only while they can't move.", "r²SCAN": 2.2, "HSE06": 2.2, "DD-r²SCAN": 2.2}, {"member": "S on a site of N paired with a vacancy of N", "note": "The atom that moves most is N. The guest and the vacancy have formal charges of one sign, so the pair may not stay together. In the search this pair lay above its separated parts at every Fermi level, so it isn't bound, and would last only while they can't move.", "r²SCAN": 2.5, "HSE06": 2.5, "DD-r²SCAN": 2.4}], "agreement": {"margin": 0.7, "all methods": {"on_each_member's_sign": {"agree": 3, "disagree": 0}, "on_each_pair's_order": {"agree": 0, "disagree": 0, "too_close_to_tell": 3}}, "HSE06 against r²SCAN": {"on_each_member's_sign": {"agree": 3, "disagree": 0}, "on_each_pair's_order": {"agree": 0, "disagree": 0, "too_close_to_tell": 3}, "mean_difference": -0.1, "mean_absolute_difference_as_percent_of_the_mean_size": 4.6, "mean_absolute_difference_in_changes_between_members_as_percent_of_their_mean_size": null}, "DD-r²SCAN against r²SCAN": {"on_each_member's_sign": {"agree": 2, "disagree": 0}, "on_each_pair's_order": {"agree": 0, "disagree": 0, "too_close_to_tell": 1}, "mean_difference": -0.05, "mean_absolute_difference_as_percent_of_the_mean_size": 2.1, "mean_absolute_difference_in_changes_between_members_as_percent_of_their_mean_size": null}}}]}